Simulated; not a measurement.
{"formula": "C11H13NO3S", "space_group": "P-1", "property": "band gap", "method": {"name": "HSE06, without phonons or spin–orbit coupling, but for the values that name the coupling", "program": "dft", "known_error": ""}, "notes": ["Coordinates of k are in the reciprocal axes of the conventional cell."], "values": {"band_gap_eV": 3.59, "gap_type": "direct", "valence_top_at": "zone-boundary point k = (0.5, 0, 0.5)", "conduction_bottom_at": "zone-boundary point k = (0.5, 0, 0.5)", "least_direct_gap_eV": 3.59, "band_gap_with_spin_orbit_eV": 3.59}, "structure": {"cell": {"a": 7.654, "b": 8.007, "c": 9.429, "alpha": 87.5, "beta": 84.93, "gamma": 63.02}, "sites": [["C", "2i", 0.0511, 0.1926, 0.0558], ["C", "2i", 0.1303, 0.0693, 0.1851], ["C", "2i", 0.1954, 0.3463, 0.7082], ["C", "2i", 0.196, 0.1872, 0.653], ["C", "2i", 0.229, 0.4685, 0.6156], ["C", "2i", 0.2362, 0.1471, 0.5089], ["C", "2i", 0.2667, 0.4338, 0.4689], ["C", "2i", 0.2763, 0.2675, 0.4143], ["C", "2i", 0.2914, 0.5768, 0.3796], ["C", "2i", 0.3216, 0.5469, 0.2194], ["C", "2i", 0.3316, 0.0464, 0.216], ["H", "2i", 0.0414, 0.3317, 0.0692], ["H", "2i", 0.0271, 0.1237, 0.2791], ["H", "2i", 0.0952, 0.7902, 0.9607], ["H", "2i", 0.1489, 0.1296, 0.9608], ["H", "2i", 0.1452, 0.9295, 0.1669], ["H", "2i", 0.1688, 0.0886, 0.7224], ["H", "2i", 0.1722, 0.3722, 0.8217], ["H", "2i", 0.1783, 0.5991, 0.1756], ["H", "2i", 0.2288, 0.5944, 0.6532], ["H", "2i", 0.237, 0.0208, 0.4721], ["H", "2i", 0.4002, 0.9352, 0.2934], ["H", "2i", 0.4032, 0.6182, 0.1686], ["H", "2i", 0.4291, 0.0079, 0.1189], ["O", "2i", 0.2812, 0.7208, 0.426], ["O", "2i", 0.352, 0.7618, 0.7778], ["O", "2i", 0.4391, 0.2842, 0.0249], ["N", "2i", 0.3203, 0.2228, 0.2687], ["S", "2i", 0.4542, 0.3092, 0.173]], "relaxed_in": "r²SCAN+rVV10", "starting_structure": "a measured one from the Crystallography Open Database"}, "ground_state": {"method": "r²SCAN+rVV10", "program": "dft", "energy_above_hull_meV_per_atom": 207, "band_gap_eV": 2.79, "magnetic_order": "none"}, "notes_on_the_results": {"notes": ["The valence bands are as high at the zone-boundary point k = (0, 0, 0.5), to within 0.01 eV.", "Spin–orbit coupling doesn't change the gap in r²SCAN on this structure, and so is taken not to change HSE06's.", "The remaining notes are on the crystal's structure and ground state.", "Its volume ends 7% smaller than in the measured structure from which it began. The calculation leaves out thermal and zero-point expansion."]}, "run_times": {"this_property": ["HSE06 single point with band energies (58 atoms, 3×3×3 k-mesh, bands at 7 k-points): 27 s on 32 vCPUs (AMD EPYC).", "r²SCAN single point, 2 runs (58 atoms): 7 s (3×3×3 k-mesh) and 18 s (80 k-points) on 16 vCPUs (AMD EPYC).", "r²SCAN single point with band energies, 2 runs (58 atoms, 3×3×3 k-mesh): 16 s (bands at 30 k-points) and 26 s (bands at 107 k-points) on 16 vCPUs (AMD EPYC).", "r²SCAN+SOC single point with band energies (58 atoms, 3×3×3 k-mesh, with a search for the band edges over many further k-points): 31 s on 16 vCPUs (AMD EPYC).", "Together these used 41 vCPU-minutes.", "Of these, the runs added for a study of the band edges with spin–orbit coupling (methods run: r²SCAN, r²SCAN+SOC) used 26 vCPU-minutes.", "A calculation may also rest on runs that weren't added for it."]}}